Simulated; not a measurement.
{"formula": "KBaNbS4", "space_group": "Pnma", "property": "band gap under pressure", "method": {"name": "r²SCAN+rVV10, from cells of slightly less and more volume with the shape and atoms relaxed, at 0 K", "program": "dft", "known_error": "In our tests of r²SCAN on nine mostly stiff crystals without moments, the gap's dE/d ln V was on average 1.0 eV from the measured one and its dE/dP 7 meV per GPa, though a soft crystal's error per GPa can be many times that."}, "notes": ["The remaining notes are on the crystal's structure and ground state.", "The gap in r²SCAN+rVV10 is typically 20 to 30% too narrow, by our tests."], "caution": "Some of these results are doubtful; see the notes after them.", "values": {"gap_slope_with_pressure_meV_per_GPa": -33.7, "gap_slope_with_log_volume_eV": 0.95, "least_direct_gap_slope_with_log_volume_eV": 0.95, "hydrostatic_bulk_modulus_GPa": 28.3}, "structure": {"cell": {"a": 9.184, "b": 6.949, "c": 12.521}, "sites": [["K", "4c", 0.136, 0.25, 0.0823], ["Ba", "4c", 0.4749, 0.25, 0.8253], ["Nb", "4c", 0.2326, 0.25, 0.4239], ["S", "4c", 0.305, 0.25, 0.5976], ["S", "4c", 0.4849, 0.25, 0.0875], ["S", "8d", 0.1732, 0.0109, 0.8426]], "relaxed_in": "r²SCAN+rVV10", "starting_structure": "a calculated one from the Materials Project"}, "ground_state": {"method": "r²SCAN+rVV10", "program": "dft", "energy_above_hull_meV_per_atom": 0, "band_gap_eV": 2.38, "magnetic_order": "none"}, "notes_on_the_results": {"notes": ["With 2% less and more volume (steps of 0.02 in ln V), and the shape and atoms relaxed, the pressure changes by +0.59 and −0.54 GPa, which is a bulk modulus of 28.3 GPa. Each 1% of volume changes a by 0.21%, b by 0.42% and c by 0.37%.", "The r²SCAN+rVV10 gap changes by −19 meV when squeezed and by +19 meV when stretched, so dE/d ln V is 0.95 eV and dE/dP is −33.7 meV per GPa.", "The gap stays direct, so the least direct gap has nearly the same slope.", "Its elastic constants didn't settle whether the structure is mechanically stable, and these results are for it with its symmetry kept.", "A slope of under 1 eV in the volume is within the method's error, so even its sign is unsure."]}, "run_times": {"this_property": ["r²SCAN+rVV10 relaxation in a fixed cell, 6 runs (28 atoms, 48 k-points): from 23 s (3 steps) to 43 s (6 steps) on 16 vCPUs (AMD EPYC), summing to 3.1 min.", "r²SCAN+rVV10 single point with band energies, 3 runs (28 atoms, 12 k-points): from 10 s (bands at 19 k-points) to 19 s (bands at 33 k-points) on 16 vCPUs (AMD EPYC), summing to 46 s.", "Together these used 62 vCPU-minutes."]}}